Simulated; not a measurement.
{"formula": "CeCoSb2", "space_group": "P4/nmm", "property": "magnetocrystalline anisotropy and orbital moments", "method": {"name": "r²SCAN with spin–orbit coupling, by second variation with a local stand-in for r²SCAN's exchange–correlation kernel in the spins' response", "program": "dft", "known_error": "Our tests hardly cover such a crystal, and so don't give its error."}, "notes": ["These values belong to the calculated collinear order, which may well not be the real one, and another order would have others.", "None of the figures below is given as a value, since its Ce has a 4f moment, which semilocal functionals spread into a band, so that in our tests on CeRh₃B₂ and CePd₂Al₃, of three such metals, PBE's easy direction was wrong.", "The finest k-mesh has 1,728 points, with 110 empty bands and a smearing of 0.1 eV.", "In the calculated order, spins are parallel out to 3.10 Å, and opposed in all of the Ce–Co pairs at 3.17 Å and in none of the Ce–Ce pairs at 4.39 Å. The real crystal's pattern can be another.", "An element's sites are numbered as they come in the structure.", "The remaining notes are on the crystal's structure and ground state.", "r²SCAN leaves the 4f electron of trivalent Ce at the Fermi level, which can make an insulator a metal. A partly filled 4f shell has several states in r²SCAN, and a calculation can end in one that is up to 0.1 eV per atom above the lowest. r²SCAN puts the magnetic metals Cr, Fe and Co too low in energy beside many of their compounds, so one that has been made can seem unstable, most of all where that element is among its competing phases.", "r²SCAN can give a metal moments that are too large, or that the real one lacks, and can choose the wrong order."], "caution": "The crystal's structure or ground state is in some doubt; see the notes after the results.", "values": {"anisotropy_constant_MJ_per_m3": null}, "structure": {"origin_choice": 2, "cell": {"a": 4.391, "c": 9.708}, "sites": [["Ce", "2c", 0.25, 0.25, 0.2362], ["Co", "2a", 0.75, 0.25, 0], ["Sb", "2b", 0.75, 0.25, 0.5], ["Sb", "2c", 0.25, 0.25, 0.8653]], "relaxed_in": "r²SCAN", "starting_structure": "a calculated one from the Materials Project"}, "ground_state": {"method": "r²SCAN", "program": "dft", "energy_above_hull_meV_per_atom": 65, "magnetic_order": "ferrimagnetic", "kind_of_order_is_decided_in_this_method": false}, "notes_on_the_results": {"notes": ["Spin–orbit coupling is added to the collinear state by second variation. In r²SCAN the spin moments within atomic spheres are Ce −0.87, Co 1.40 μB. The net spin moment gives μ₀M = 0.05 T. The magnetic atoms are taken to be those of Ce and Co.", "The spins come out lying in the plane at right angles to c. Along c they cost 0.129 meV per magnetic atom more, so K = −0.44 MJ/m³, to within about 0.28 from the k-points and their smearing.", "Orbital moments within atomic spheres, in second variation, with the spins along c and then along a, and positive where parallel to the atom's spin: Ce −0.258 and −0.244; Co 0.081 and 0.095; Sb2 −0.004 and −0.003 μB.", "The remaining notes are on the crystal's structure and ground state.", "The magnetic order is undecided, since the lowest states are too close to rank with confidence."]}, "run_times": {"this_property": ["r²SCAN single point with force-theorem magnetic anisotropy (8 atoms, 216 k-points, spin-polarised): 2.0 min on 4 vCPUs (AMD EPYC).", "r²SCAN single point with force-theorem magnetic anisotropy (8 atoms, 216 k-points, 1,728-point k-mesh for the non-self-consistent bands, spin-polarised): 82 s on 16 vCPUs (AMD EPYC).", "pymatgen, Ewald sums of magnetic dipoles: 1 s on 4 vCPUs (AMD EPYC).", "Together these used 30 vCPU-minutes."]}}